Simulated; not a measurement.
{"formula": "Ge2Ta2O7", "space_group": "Cmc2_1", "property": "Seebeck coefficient against doping and temperature", "of": {"carriers": "electrons"}, "method": {"name": "Boltzmann equation at a constant relaxation time, on HSE06's bands with spin–orbit coupling, as our own script fitted them to its levels and r²SCAN's", "program": "The DFT code and BoltzTraP2 26.3.1", "known_error": "In our only tests with gaps over 1 eV in r²SCAN, on three oxides and TiCoSb, whose gaps reach 2.2 eV, it fell short of all 14 measured coefficients, typically by a third. Our checks add no k-points between the lines that a note describes, so a value can occasionally be off by several times what they show, above all where many bands cross near an edge, as in a supercell."}, "notes": ["Each mass is that of one parabolic band with as many electrons and the same conductivity or Seebeck coefficient.", "The values without an axis are for grains of all orientations side by side.", "While one sign of carrier conducts, the coefficient depends on how the relaxation time changes with energy, and not on its length. The second set of values has scattering in proportion to the density of states, which in doped crystals missed measurements by more, nearly always falling short, and sometimes had the wrong sign.", "The highest power factor is sought among the dopings of 10¹⁷ to 10²¹ per cm³ that give the coefficient the carriers' own sign, and leave the Fermi level within 0.5 eV of the gap.", "Doping only moves the Fermi level in the static crystal's bands, which is crude at 10²¹ per cm³. Phonon drag and polarons are left out, and whether the crystal can be so doped or so heated isn't calculated.", "The remaining notes are on the crystal's structure and ground state.", "The gap in r²SCAN is typically 20 to 30% too narrow, by our tests."], "values": {"net_doping_per_cm3": [1e+18, 1e+19, 1e+20, 1e+21], "seebeck_coefficient_microvolt_per_K": {"300 K": [-506, -309, -129, -37], "600 K": [-590, -393, -202, -69], "900 K": [-644, -446, -253, -96]}, "seebeck_coefficient_with_scattering_by_density_of_states_microvolt_per_K": {"300 K": [-459, -264, -92, 8], "600 K": [-543, -346, -158, -13], "900 K": [-591, -393, -200, -41]}, "seebeck_coefficient_by_axis_microvolt_per_K": {"a": {"300 K": [-511, -315, -136, -39], "600 K": [-600, -403, -212, -77], "900 K": [-656, -458, -265, -107]}, "b": {"300 K": [-488, -291, -102, -66], "600 K": [-550, -352, -157, -65], "900 K": [-597, -399, -205, -66]}, "c": {"300 K": [-504, -308, -129, -5], "600 K": [-583, -385, -192, -11], "900 K": [-619, -421, -224, -23]}}, "conductivity_over_relaxation_time_1e18_per_ohm_m_s": {"300 K": [0.03, 0.29, 2.8, 20], "600 K": [0.027, 0.27, 2.6, 19], "900 K": [0.024, 0.24, 2.3, 18]}, "conductivity_over_relaxation_time_by_axis_1e18_per_ohm_m_s": {"a": {"300 K": [0.059, 0.59, 5.8, 49], "600 K": [0.056, 0.56, 5.5, 47], "900 K": [0.053, 0.53, 5.2, 45]}, "b": {"300 K": [0.017, 0.17, 1.4, 4.2], "600 K": [0.012, 0.12, 1.0, 4.3], "900 K": [0.0087, 0.086, 0.77, 4.0]}, "c": {"300 K": [0.013, 0.13, 1.3, 7.2], "600 K": [0.012, 0.12, 1.1, 6.0], "900 K": [0.0097, 0.096, 0.92, 5.0]}}, "fermi_level_above_the_conduction_band_bottom_eV": {"300 K": [-0.09, -0.03, 0.06, 0.3], "600 K": [-0.23, -0.11, 0.03, 0.28], "900 K": [-0.4, -0.22, -0.03, 0.26]}, "conductivity_mass_in_electron_masses": {"300 K": [0.95, 0.96, 0.99, 1.4], "600 K": [1.1, 1.1, 1.1, 1.5], "900 K": [1.2, 1.2, 1.2, 1.6]}, "seebeck_mass_in_electron_masses": {"300 K": [1.1, 1.1, 1.1, 1.2], "600 K": [1.1, 1.1, 1.1, 1.2], "900 K": [1.1, 1.1, 1.1, 1.1]}, "highest_power_factor_over_relaxation_time_1e10_W_per_m_K2_s": {"300 K": 4.8, "600 K": 11, "900 K": 19}, "doping_at_that_power_factor_per_cm3": {"300 K": 8e+19, "600 K": 2e+20, "900 K": 4e+20}, "seebeck_coefficient_at_that_power_factor_microvolt_per_K": {"300 K": -148, "600 K": -153, "900 K": -149}, "gap_of_these_bands_eV": 2.95}, "structure": {"cell": {"a": 3.907, "b": 26.117, "c": 5.691}, "sites": [["Ge", "4a", 0, 0.0672, 0], ["Ge", "4a", 0, 0.2116, 0.3516], ["Ta", "4a", 0, 0.3374, 0.4053], ["Ta", "4a", 0, 0.4449, 0.9353], ["O", "4a", 0, 0.0577, 0.3508], ["O", "4a", 0, 0.1495, 0.9347], ["O", "4a", 0, 0.2768, 0.2201], ["O", "4a", 0, 0.2981, 0.6849], ["O", "4a", 0, 0.3863, 0.1219], ["O", "4a", 0, 0.4059, 0.603], ["O", "4a", 0, 0.494, 0.1676]], "relaxed_in": "r²SCAN", "starting_structure": "a calculated one from the Alexandria database"}, "ground_state": {"method": "r²SCAN", "program": "dft", "energy_above_hull_meV_per_atom": 160, "magnetic_order": "none"}, "notes_on_the_results": {"notes": ["The bands are r²SCAN's, corrected by a fit to HSE06's own levels at 36 k-points. Near the edges the fit misses a point that is left out of it by about 5 meV, on average.", "The bands have a gap of 2.95 eV, against a gap of 2.25 eV in r²SCAN with spin–orbit coupling.", "The sums count the calculated bands' states within 1.2 eV of the band edges, with BoltzTraP2's limit on the Fermi function's argument (fd._FD_XMAX) set to 60. For the second set, our script finds the mean squared velocity at each energy in bins of 0.005 meV, on up to eight randomly shifted k-meshes.", "BoltzTraP2 interpolated the bands from 589 k-points that symmetry leaves distinct, and misses further points near the edges by about 1 meV. The crystal's lattice planes lie up to 13.1 Å apart, so each k-point near a band edge was put on a line of 16 across the zone, at right angles to those planes. As a check, the sums were repeated with lines of half as many, and with a Fourier series that is smoother from one line to the next, each time with other random shifts. That changes the given tables of Seebeck coefficients and conductivities by 4% or less, with a coefficient's size taken as at least 86 μV/K and at most 500."]}, "run_times": {"this_property": ["r²SCAN+SOC single point with band energies, 5 runs (22 atoms, 40 k-points): from 26 s (bands at 18 k-points) to 87 s (bands at 56 k-points) on 16 vCPUs, summing to 4.6 min.", "Gaussian-process model of a hybrid's correction to the bands, 3 runs: 1 to 2 s each on 4 vCPUs (AMD EPYC), summing to 5 s.", "HSE06+SOC single point with band energies, 4 runs (22 atoms, 15 k-points, light settings): from 70 s (bands at 6 k-points) to 4.7 min (bands at 9 k-points) on 32 vCPUs, summing to 12 min.", "r²SCAN+SOC single point with band energies, 6 runs (22 atoms, 40 k-points): from 87 s (bands at 78 k-points) to 4.6 min (bands at 77 k-points) on 16 vCPUs (Intel Xeon), summing to 19 min.", "BoltzTraP2, band interpolation and Boltzmann transport, 3 runs (22 atoms, 16 bands): from 26 s (323 irreducible k-points) to 50 s (589 irreducible k-points) on 4 vCPUs (AMD EPYC), summing to 1.8 min.", "Together these used 13 vCPU-hours."]}}